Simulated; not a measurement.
{"formula": "WFe2", "space_group": "P6_3/mmc", "property": "surface energy and work function", "of": {"face": "(1 0 -1 0)", "termination": "half a plane of Fe, with 2 Fe at 0.70 Å and W2Fe at 1.39 Å beneath it as cut"}, "method": {"name": "r²SCAN on a slab", "program": "dft", "known_error": "In our r²SCAN tests on four faces of Fe and Ni, work functions were 0.25 to 1.0 eV too low, and Fe's mean surface energy matched measurement; other magnets' are untested."}, "notes": ["The slab was started in the crystal's magnetic order, and no other was tried at the face.", "The surface stress is rough: in our test on one face of a metal, it went from 0.8 to 1.9 N/m with the mesh and the thickness.", "The moments are sizes, for each element's outermost atoms, however deep those lie. Each is within a sphere whose radius is about 0.4 of its atom's shortest bond, so a change in that bond at the face changes the value by that alone.", "The cut leaves half of one plane on each side, and a face that ends in a whole plane can have very different values.", "The cut breaks 37.5 W–Fe (2.80 to 2.82 Å), 26.8 Fe–Fe (2.41 to 2.44 Å) and 5.4 W–W (2.92 Å) bonds per nm², for the two new faces together.", "The slab is bare and stoichiometric. A learned potential (PET-OMat) chose its cut and starting positions, from which r²SCAN relaxed it. A reconstruction may have been missed, and no other thickness was tried.", "The values leave out spin–orbit coupling.", "The remaining notes are on the crystal's structure and ground state.", "r²SCAN puts the magnetic metals Cr, Fe and Co too low in energy beside many of their compounds, so one that has been made can seem unstable, most of all where that element is among its competing phases.", "r²SCAN can give a metal moments that are too large, or that the real one lacks, and can choose the wrong order."], "values": {"surface_energy_J_per_m2": 2.92, "work_function_eV": 4.26, "tensile_surface_stress_averaged_over_directions_N_per_m": 3.8, "outer_atoms_move_out_from_slab_middle_A": {"Fe": -0.15}, "moment_within_spheres_of_topmost_atoms_μB": {"Fe": 3.04}, "their_moment_within_spheres_in_the_crystal_μB": {"Fe": 2.66}}, "structure": {"cell": {"a": 4.785, "c": 7.806}, "sites": [["W", "4f", "1/3", "2/3", 0.06], ["Fe", "2a", 0, 0, 0], ["Fe", "6h", 0.8301, 0.6602, 0.25]], "relaxed_in": "r²SCAN", "starting_structure": "a calculated one from the Materials Project", "slab": {"atoms": 36, "thickness_A": 12.4, "surface_cell": {"a": 4.78, "b": 7.81, "gamma": 90.0}}}, "ground_state": {"method": "r²SCAN", "program": "dft", "energy_above_hull_meV_per_atom": 133, "magnetic_order": "ferromagnetic"}, "notes_on_the_results": {"notes": ["Another cut of this face gives 2.95 J/m²."]}, "run_times": {"this_property": ["The learned potential PET-OMat, first guess at the structure, which DFT may not use (12 atoms): 12 s on 4 vCPUs (AMD EPYC).", "The learned potential PET-OMat, screening and relaxations of candidate slabs, 4 runs (at most 96 atoms): from 64 s (1 face) to 2.6 min (12 faces) on 16 vCPUs, summing to 6.5 min.", "r²SCAN relaxation in a fixed cell, 3 runs (36 atoms, spin-polarised, cell with vacuum): from 69 s (40 k-points, 6 steps) to 3.2 min (32 k-points, 7 steps) on 16 vCPUs (AMD EPYC), summing to 6.5 min.", "r²SCAN single point, 4 runs (spin-polarised): from 90 s (12 atoms, 1,296 k-points) to 4.3 min (36 atoms, 72 k-points, cell with vacuum) on 16 vCPUs (AMD EPYC), summing to 9.3 min.", "r²SCAN single point, 3 runs (spin-polarised): from 1.7 min (12 atoms, 1,296 k-points) to 2.9 min (24 atoms, 144 k-points, cell with vacuum) on 4 vCPUs, summing to 7.3 min.", "r²SCAN single point (72 atoms, 36 k-points, spin-polarised, cell with vacuum): 5.6 min on 16 vCPUs (AMD EPYC).", "r²SCAN single point (24 atoms, 648 k-points, spin-polarised): 9 s on one H100 GPU.", "r²SCAN relaxation in a fixed cell (24 atoms, 64 k-points, spin-polarised, cell with vacuum, 5 steps): 5.8 min on 4 vCPUs (Intel Xeon Platinum 8259CL).", "r²SCAN relaxation in a fixed cell (72 atoms, 16 k-points, spin-polarised, cell with vacuum, 6 steps): 7.2 min on 16 vCPUs (Intel Xeon).", "Together these used 10 vCPU-hours and 9 s of an H100.", "These runs were for 5 cuts of its faces together."]}}